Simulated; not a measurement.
{"material": "amorphous In₅₆Ga₄₄ oxide", "family": "amorphous oxide semiconductors", "design": {"base": "In", "second": "Ga", "second_percent": 44, "third": null, "third_percent": 0, "fourth": null, "fourth_percent": 0}, "nominal_atomic_percent": {"Ga": 17.6, "In": 22.4, "O": 60.0}, "method": "One cell of this glass, which learned potentials quenched from the melt and DFT then relaxed. One cell's values scatter about the glass's. Springs kept the hot anions from pairing. So fast a quench leaves more disorder than a real glass has, and the composition may really crystallise or unmix. VASP then calculated the cells in r²SCAN+rVV10 at one k-point, without spin. A cell counts as relaxed if no force is over 0.15 eV/Å. A learned potential proposes how the ions follow a strain or a field, and directions in which it slides are pinned. That can leave one cell's modulus a fifth too high. The moduli are Voigt's averages, an upper bound. Neighbours are counted within 1.32 times the cation's usual distance to its three nearest anions, and their means are over the cations. The mean bond length averages each kind of bond's median. The formation energy is from the elements' crystals and molecules, whose runs had their own cutoff and k-meshes, with no correction. The electrons' responses are plain r²SCAN's. ε∞ is from our DFT code, by perturbation theory on a 3×3×3 mesh, with the cells as VASP had relaxed them. The ions' part of κ is VASP's, with Born charges from a finite field at one k-point. The spectrum is VASP's, of independent electrons on a 3×3×3 mesh, with the empty bands raised by HSE06's shift. Tauc's line is fitted where α is 30,000 to 200,000 per cm, and no gap is given where it ends well below the cells' lowest transitions. The index is at 633 nm, from our DFT code's ε∞, with that spectrum's dispersion.", "check_against_measurements": {"summary": "Against measurements on dense films and bulk glasses of oxides and oxynitrides, this method's mean error, and its root-mean-square error in a change, were: density 1% low and 5% (45 cases); Young's modulus 18% low and 21% (29 cases); index 1% high and 3% (34 cases); dielectric constant κ 3% low and 37% (76 cases); Tauc gap 13% low and 23% (31 cases, and 1 with no value). Over amorphous materials of all sorts, they were 1% high and 2% for 50 bond lengths, and 1% high and 13% for 53 coordination numbers. No formation energy or thermal conductivity was compared. Those cases had ε∞ from VASP's finite field at one k-point, so the index and κ with our DFT code's ε∞ haven't been compared with measurements.", "properties": {"density": {"bar": "met", "least_change_taken_as_resolved": "12%"}, "Young's modulus": {"bar": "missed, with an error in a change of 21% (23% among films), against a bar of 11% and 64% for predicting no change", "least_change_taken_as_resolved": "26%"}, "refractive index": {"bar": "missed, with an error in a change of 4.1% among films, against a bar of 3.5% and 19% for predicting no change", "least_change_taken_as_resolved": "7%"}, "dielectric constant κ": {"bar": "missed, with an error in a change of 37% (45% among films), against a bar of 15% and 90% for predicting no change", "least_change_taken_as_resolved": "57%"}, "mean bond length": {"bar": "missed, with an error in a change of 2.7% among films, against a bar of 2% and 22% for predicting no change", "least_change_taken_as_resolved": "4%"}, "mean coordination number": {"bar": "missed, with an error in a change of 13% (15% among films), against a bar of 10% and 69% for predicting no change", "least_change_taken_as_resolved": "17%"}}}, "atoms_in_the_cell": {"Ga": 17, "In": 23, "O": 60}, "density_g_per_cm3": 6.129, "youngs_modulus_gpa": 105.1, "mean_coordination": 5.125, "mean_bond_length_angstrom": 2.051, "formation_energy_ev_per_atom": -1.883, "static_dielectric_constant": 13.933, "refractive_index": 2.06, "bulk_modulus_gpa": 103.005, "shear_modulus_gpa": 39.513, "electronic_dielectric_constant": 4.049, "hse06_gap_between_levels_at_gamma_ev": 2.639, "failures": [], "structure_from_the_learned_potential": {"cubic_cell_side_angstrom": 10.905, "positions_angstrom": {"Ga": [[2.109, 7.284, 6.679], [1.494, 1.081, 6.12], [3.443, 3.312, 4.449], [3.803, 9.793, 6.539], [2.743, 4.315, 8.223], [6.226, 3.033, 10.772], [9.89, 7.928, 8.27], [8.0, 3.519, 2.622], [10.297, 5.754, 1.995], [9.246, 4.495, 10.501], [10.781, 4.967, 7.3], [9.701, 0.024, 6.711], [7.169, 8.14, 6.239], [6.534, 0.399, 5.431], [5.402, 2.84, 7.169], [1.191, 0.803, 0.912], [4.122, 5.832, 10.629]], "In": [[4.905, 4.896, 2.426], [10.147, 8.996, 1.757], [8.732, 0.908, 0.036], [9.028, 0.392, 3.782], [8.241, 2.858, 8.3], [5.496, 1.272, 2.232], [0.335, 2.11, 9.088], [4.524, 8.321, 8.847], [1.37, 9.57, 3.961], [4.92, 8.718, 3.831], [1.14, 9.933, 9.099], [2.153, 6.538, 3.117], [7.38, 6.82, 2.931], [3.531, 1.256, 9.592], [7.13, 5.756, 8.431], [3.748, 9.265, 0.964], [4.719, 5.819, 5.806], [1.723, 3.85, 1.037], [10.162, 7.132, 5.083], [0.143, 3.296, 4.134], [1.279, 6.786, 10.552], [6.407, 10.799, 8.729], [7.443, 8.469, 10.595]], "O": [[7.212, 2.364, 1.377], [6.797, 3.954, 7.404], [4.202, 2.841, 2.874], [8.179, 10.194, 9.715], [10.555, 9.593, 7.602], [5.301, 6.458, 9.303], [5.533, 9.308, 10.412], [8.222, 10.524, 5.702], [6.484, 6.431, 6.529], [0.441, 6.752, 7.594], [0.526, 7.268, 1.703], [10.195, 9.161, 3.926], [4.953, 10.206, 2.304], [8.928, 7.672, 6.61], [3.034, 5.697, 7.041], [9.305, 6.337, 3.454], [9.61, 2.694, 10.261], [1.918, 2.308, 10.526], [4.688, 3.622, 5.721], [5.115, 4.436, 0.416], [4.304, 10.674, 8.221], [6.792, 4.734, 3.304], [1.069, 3.672, 7.866], [10.757, 0.743, 5.295], [3.532, 5.245, 4.126], [1.678, 0.867, 7.959], [5.018, 10.344, 5.256], [8.963, 10.746, 1.786], [8.4, 7.234, 9.224], [9.221, 2.553, 3.609], [0.075, 5.127, 0.13], [6.386, 1.3, 7.018], [4.908, 1.653, 0.194], [5.362, 7.041, 2.407], [2.563, 5.175, 9.82], [0.807, 4.843, 2.872], [1.019, 2.217, 2.135], [1.004, 10.215, 2.001], [10.876, 0.372, 10.421], [4.03, 2.982, 8.401], [8.418, 7.821, 1.339], [2.986, 5.52, 1.412], [9.372, 4.722, 8.448], [2.37, 10.481, 5.524], [6.916, 1.091, 3.806], [1.318, 7.492, 4.963], [2.63, 8.69, 7.855], [2.958, 8.477, 2.918], [3.919, 7.933, 5.743], [10.583, 4.917, 5.51], [2.558, 10.57, 10.682], [3.248, 7.648, 10.617], [9.677, 1.55, 7.716], [6.905, 8.271, 4.423], [8.894, 4.679, 1.454], [7.433, 4.355, 10.033], [7.055, 1.722, 9.609], [0.066, 8.293, 9.89], [6.244, 8.986, 7.597], [1.903, 2.614, 5.133]]}}, "structure_relaxed_by_dft": {"cubic_cell_side_angstrom": 10.905, "positions_angstrom": {"Ga": [[2.115, 7.29, 6.686], [1.478, 1.089, 6.128], [3.43, 3.319, 4.442], [3.796, 9.803, 6.539], [2.752, 4.309, 8.224], [6.219, 3.031, 10.768], [9.892, 7.92, 8.29], [7.992, 3.514, 2.64], [10.29, 5.769, 1.978], [9.235, 4.494, 10.498], [10.788, 4.967, 7.298], [9.691, 10.899, 6.717], [7.182, 8.156, 6.232], [6.54, 0.391, 5.433], [5.412, 2.838, 7.168], [1.201, 0.811, 0.916], [4.122, 5.841, 10.636]], "In": [[4.901, 4.904, 2.425], [10.153, 9.004, 1.721], [8.733, 0.894, 0.028], [9.03, 0.367, 3.773], [8.238, 2.848, 8.29], [5.506, 1.268, 2.23], [0.328, 2.109, 9.094], [4.53, 8.301, 8.833], [1.354, 9.576, 3.97], [4.91, 8.725, 3.828], [1.148, 9.926, 9.115], [2.149, 6.563, 3.112], [7.377, 6.821, 2.905], [3.525, 1.25, 9.598], [7.138, 5.76, 8.421], [3.783, 9.255, 0.954], [4.726, 5.823, 5.798], [1.737, 3.864, 1.027], [10.148, 7.138, 5.069], [0.147, 3.311, 4.106], [1.276, 6.791, 10.534], [6.404, 10.79, 8.738], [7.444, 8.461, 10.595]], "O": [[7.207, 2.366, 1.377], [6.81, 3.964, 7.376], [4.208, 2.841, 2.867], [8.186, 10.176, 9.704], [10.576, 9.576, 7.609], [5.313, 6.451, 9.309], [5.536, 9.3, 10.403], [8.207, 10.464, 5.714], [6.465, 6.456, 6.548], [0.466, 6.743, 7.647], [0.541, 7.284, 1.694], [10.171, 9.157, 3.902], [4.986, 10.198, 2.296], [8.934, 7.656, 6.624], [3.059, 5.706, 7.059], [9.294, 6.336, 3.446], [9.608, 2.686, 10.27], [1.917, 2.314, 10.526], [4.661, 3.622, 5.735], [5.121, 4.441, 0.42], [4.306, 10.694, 8.215], [6.782, 4.744, 3.324], [1.076, 3.655, 7.857], [10.745, 0.709, 5.289], [3.528, 5.26, 4.123], [1.684, 0.866, 7.976], [5.007, 10.357, 5.243], [8.938, 10.732, 1.773], [8.414, 7.207, 9.251], [9.236, 2.536, 3.598], [0.07, 5.134, 0.13], [6.417, 1.299, 7.028], [4.9, 1.641, 0.198], [5.361, 7.056, 2.356], [2.556, 5.166, 9.831], [0.809, 4.865, 2.864], [1.039, 2.236, 2.143], [0.975, 10.254, 2.035], [10.874, 0.363, 10.426], [4.05, 2.98, 8.425], [8.43, 7.811, 1.331], [2.992, 5.535, 1.416], [9.378, 4.711, 8.449], [2.362, 10.492, 5.526], [6.933, 1.088, 3.805], [1.307, 7.507, 4.974], [2.627, 8.7, 7.87], [2.956, 8.5, 2.916], [3.917, 7.936, 5.748], [10.581, 4.926, 5.502], [2.56, 10.567, 10.705], [3.246, 7.652, 10.604], [9.676, 1.533, 7.716], [6.888, 8.251, 4.41], [8.865, 4.687, 1.452], [7.418, 4.348, 10.012], [7.056, 1.711, 9.611], [0.045, 8.308, 9.929], [6.242, 8.994, 7.596], [1.882, 2.622, 5.129]]}}, "run_times": ["r²SCAN response to a field in our DFT code, 4 runs (100 atoms): 26 to 31 s each on one H100."]}